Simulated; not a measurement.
{"formula": "Tm(HCO2)3", "space_group": "R3m", "property": "effective masses", "method": {"name": "r²SCAN without spin–orbit coupling or phonons, as the bare bands' conductivity masses, averaged over each edge's carriers at 300 K", "program": "Our DFT code and BoltzTraP2 26.3.1", "known_error": "We have no test with 4f electrons in the core, and in our tests against HSE06 with spin–orbit coupling, r²SCAN's mean masses were 8% off for the electrons of 12 semiconductors and 13% off for the holes of nine, which were mostly too light."}, "notes": ["A carrier's mass is the harmonic mean over directions.", "The distance to the next band is the least at one k-point, among the states within 0.1 eV of the edge.", "Real 4f levels, which are left out, can lie within the gap, and then take the place of a band edge.", "Coordinates of k are in the reciprocal axes of the conventional cell.", "The remaining notes are on the crystal's structure and ground state.", "Tm is calculated as trivalent, with its 4f electrons held in the core, so their moment and levels are left out. Its PAW file is pslibrary's, regenerated with an added f projector that was set by agreement with VASP.", "Tm's empty 4f level may really lie below the conduction band, and narrow the gap.", "The gap in r²SCAN is usually too narrow, unless a real 4f level lies inside it."], "values": {"electron_mass_mₑ": 1.3, "electron_masses_by_direction_mₑ": {"in the ab plane": 1.2, "along c": 1.6}, "electron_density_of_states_mass_mₑ": 2.1, "effective_density_of_conduction_states_at_300_K_per_cm3": 7.5e+19, "conduction_bottom_at": "zone-boundary point k = (0, 1, 0.5)", "distance_to_the_next_conduction_band_eV": 0.0, "hole_mass_mₑ": 2.0, "hole_masses_by_direction_mₑ": {"in the ab plane": 30, "along c": 0.69}, "hole_density_of_states_mass_mₑ": 11, "effective_density_of_valence_states_at_300_K_per_cm3": 8.8e+20, "valence_top_at": "zone-boundary point k = (0, 1, 0.5)", "distance_to_the_next_valence_band_eV": 0.0}, "structure": {"cell": {"a": 10.248, "c": 3.908}, "sites": [["Tm", "3a", 0, 0, 0], ["H", "9b", 0.1613, 0.8387, 0.4809], ["C", "9b", 0.1794, 0.8206, 0.2134], ["O", "9b", 0.1302, 0.8698, 0.9833], ["O", "9b", 0.2497, 0.7503, 0.159]], "relaxed_in": "r²SCAN", "starting_structure": "a calculated one from the Materials Project"}, "ground_state": {"method": "r²SCAN", "program": "our DFT code", "energy_above_hull_meV_per_atom": 132, "magnetic_order_without_4f_moments": "none"}, "notes_on_the_results": {"notes": ["Two bands meet at the conduction bottom.", "Two bands meet at the valence top."]}, "run_times": {"this_property": ["Our DFT code, r²SCAN single point with band energies (13 atoms, 112 k-points, bands at 72 k-points): 13 s on 4 vCPUs (AMD EPYC).", "Our DFT code, r²SCAN single point with band energies, 4 runs (13 atoms, 112 k-points): from 8 s (bands at 175 k-points) to 16 s (bands at 320 k-points) on 16 vCPUs (AMD EPYC), summing to 52 s.", "BoltzTraP2, band interpolation and Boltzmann transport (13 atoms, 5 bands, 468 irreducible k-points): 8 s on 4 vCPUs (AMD EPYC).", "Together these used 15 vCPU-minutes."]}}